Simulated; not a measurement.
{"formula": "Cr2SnTeO8", "space_group": "Cmmm", "property": "lattice thermal conductivity", "of": {"temperature_K": 600}, "method": {"name": "the phonons' Boltzmann equation with three-phonon, four-phonon and isotope scattering but none by spins, and wave-like tunnelling between branches, on forces from r²SCAN+U", "program": "The DFT code, phono3py 4.13 and FourPhonon 1.3, with our own scripts for the force constants", "known_error": "In our test of r²SCAN near 300 K on 44 crystals that are bonded in three dimensions, it lay typically 13% above single crystals' measured values and 50% above polycrystals', and one in ten was off by a factor of 2. None of those was a metal or a magnet, or held hydrogen."}, "notes": ["The conductivity is a mean over directions, for the perfect lattice as it is at 0 K, whether or not that survives to this temperature.", "The force constants were fitted to the forces in 58 randomly displaced supercells, with Born charges found by perturbation theory with PBEsol+U, on the crystal as relaxed in that, with a U of 2.8 eV on Cr.", "The strongest bonds set the cubic forces' share, which says little of a loosely held atom.", "The carriers' medians are weighted by the heat that each mode carries, and that of the free path needn't be the product of the other two. These medians follow whichever modes still carry the heat, so more scattering can raise them.", "Branches are counted from the lowest at each wavevector.", "The phonons' mesh has 686 wavevectors, and a listed mode's share of the heat is that of all its equivalent wavevectors together. The modes nearest Γ also stand for the longer waves that the mesh misses, so their shares, and those of the lowest frequencies, depend on the mesh.", "Tunnelling between branches is in the conductivity, and is left out of the shares of the heat and of the medians.", "The crystal is taken as perfectly ordered, and any mixing of its elements on one kind of site, as in a solid solution, would usually lower the conductivity, and greatly if their masses differ widely.", "An element's sites are numbered in the order in which the structure lists them.", "The heat capacity and the diffusivity too are the vibrations' alone.", "Wavevectors q are in the reciprocal axes of the conventional cell.", "The values leave out spin–orbit coupling.", "The remaining notes are on the crystal's structure and ground state.", "In our tests on oxides, the gap in r²SCAN with a U missed measured ones by 0.5 eV on average, and was about as often too wide as too narrow.", "r²SCAN+U can choose the wrong magnetic order, or give one to a crystal that really has none."], "structure": {"cell": {"a": 6.409, "b": 6.563, "c": 6.199}, "sites": [["Cr", "4k", 0, 0, 0.2492], ["Sn", "2b", 0.5, 0, 0], ["Te", "2c", 0.5, 0, 0.5], ["O", "4g", 0.1885, 0, 0], ["O", "4h", 0.2008, 0, 0.5], ["O", "8n", 0, 0.3051, 0.2651]], "relaxed_in": "r²SCAN+U (U = 1 eV on Cr)", "starting_structure": "a calculated one from the Alexandria database"}, "values": {"conductivity_W_per_m_K": 15, "conductivity_by_axis_W_per_m_K": {"a": 14, "b": 11, "c": 20}, "isotopically_pure_conductivity_W_per_m_K": 16, "conductivity_in_100_nm_grains_W_per_m_K": 10, "conductivity_by_axis_within_one_100_nm_grain_W_per_m_K": {"a": 9.2, "b": 7.6, "c": 13}, "frequency_below_which_heat_is_carried_in_100_nm_grains_cm-1": {"50%": 136, "90%": 309}, "percent_of_heat_by_the_lowest_three_branches_in_100_nm_grains": 56, "lattice_thermal_diffusivity_mm2_per_s": 4.5, "isochoric_heat_capacity_MJ_per_m3_K": 3.46, "heat_carriers": {"median_free_path_nm": 40, "median_speed_km_per_s": 4.0, "median_lifetime_ps": 8.3, "percent_of_heat_capacity_that_carries_half_the_heat": 1.1}, "frequency_below_which_heat_is_carried_cm-1": {"50%": 98, "90%": 258}, "percent_of_heat_by_frequency_cm-1": {"0 to 50": 15, "50 to 100": 35, "100 to 150": 23, "150 to 200": 10, "200 to 250": 6, "250 to 300": 4, "300 to 350": 3, "over 350": 4}, "percent_of_heat_by_branch": {"1": 26, "2": 22, "3": 20, "4": 9, "5": 3, "6": 3, "7 to 36": 16}, "modes_that_carry_the_most_heat": [{"branch": 3, "at": "q = (0, 0, 1/7)", "equivalent_wavevectors": 2, "frequency_cm-1": 67, "speed_km_per_s": 8.6, "lifetime_ps": 42, "percent_of_heat": 3.6}, {"branch": 3, "at": "q = (1/7, 1/7, 1/7)", "equivalent_wavevectors": 8, "frequency_cm-1": 98, "speed_km_per_s": 7.5, "lifetime_ps": 10, "percent_of_heat": 2.0}, {"branch": 2, "at": "q = (0, 0, 1/7)", "equivalent_wavevectors": 2, "frequency_cm-1": 36, "speed_km_per_s": 4.6, "lifetime_ps": 76, "percent_of_heat": 1.9}, {"branch": 2, "at": "q = (1/7, 0, 0)", "equivalent_wavevectors": 2, "frequency_cm-1": 34, "speed_km_per_s": 4.5, "lifetime_ps": 82, "percent_of_heat": 1.9}, {"branch": 3, "at": "q = (1/7, 1/7, 0)", "equivalent_wavevectors": 4, "frequency_cm-1": 71, "speed_km_per_s": 7.5, "lifetime_ps": 17, "percent_of_heat": 1.9}, {"branch": 1, "at": "q = (1/7, 1/7, 1/7)", "equivalent_wavevectors": 8, "frequency_cm-1": 53, "speed_km_per_s": 4.0, "lifetime_ps": 31, "percent_of_heat": 1.8}, {"branch": 1, "at": "q = (0, 1/7, 1/7)", "equivalent_wavevectors": 4, "frequency_cm-1": 41, "speed_km_per_s": 4.3, "lifetime_ps": 50, "percent_of_heat": 1.8}, {"branch": 2, "at": "q = (0, 1/7, 0)", "equivalent_wavevectors": 2, "frequency_cm-1": 30, "speed_km_per_s": 4.1, "lifetime_ps": 93, "percent_of_heat": 1.7}], "heat_capacity_weighted_anharmonic_linewidth_percent_of_frequency": 1.6, "cubic_forces_at_classical_thermal_displacements_percent_of_harmonic": 18, "four_phonon_percent_of_heat_carrying_phonons_scattering": 8, "tunnelling_percent_of_conductivity": 3}, "ground_state": {"method": "r²SCAN+U", "program": "dft", "energy_above_hull_meV_per_atom": 44, "magnetic_order": "antiferromagnetic"}, "notes_on_the_results": {"notes": ["The forces are those of the antiferromagnetic state that was calculated, at 0 K. Its spins then have less symmetry than the crystal, so the fit averages the force constants over their domains, and misses the harmonic forces by 0.9%. Heat that the spins carry is left out, and so is their scattering of phonons. That scattering would lower the lattice's part, above all where the spins are disordered. In our test at 300 K, MnF₂, MnO and MnTe, and NiO and Fe₂O₃ with a U, came out at 0.7 to 1.4 times their measured conductivities, but Cr₂O₃ at 3.4 times.", "The conductivity would be 9% higher without four-phonon scattering, and unchanged in the relaxation-time approximation.", "Our own correction for the longest sound waves, which phono3py's mesh samples poorly, gives 12% of the conductivity.", "The grains' walls are taken to scatter every phonon. The conductivity in grains includes 0.47 W/(m K) of tunnelling, which was calculated again with the walls' scattering added to the modes' widths. The values by axis within one grain include tunnelling.", "Tunnelling isn't calculated again for the mean values without four-phonon scattering and with one isotope of each element, but is held at 0.47 W/(m K).", "By the fitted force constants, the lowest optical mode at Γ is 121 cm⁻¹, with 100% of its kinetic energy on O (47% on O3 and 29% on O2); and the lowest mode of the waves that double the cell, at the zone-boundary point q = (1, 0, 0), is 94 cm⁻¹, moving the atoms mostly along b, with 73% of its kinetic energy on Sn and 17% on O. A mode can be low because its atoms are heavy, so these shares needn't show which atom is held most loosely.", "A separate calculation of its harmonic spectrum, by frozen waves, found no imaginary mode at its own wavevectors."]}, "run_times": {"this_property": ["Drawing of randomly displaced supercells: 3 s on 4 vCPUs (Intel Xeon).", "r²SCAN+U single point, 31 runs (spin-polarised): from 40 s (72 atoms, 2×2×2 k-mesh) to 15 min (120 atoms, 2×2×2 k-mesh) on 4 vCPUs, summing to 86 min.", "r²SCAN+U single point, 24 runs (spin-polarised): from 33 s (72 atoms, 2×2×2 k-mesh) to 2.3 min (120 atoms, 12 k-points) on 16 vCPUs, summing to 27 min.", "r²SCAN+U single point, 7 runs (spin-polarised): from 4 s (96 atoms, 2×2×2 k-mesh) to 5 s (120 atoms, 6 k-points) on one H100 GPU, summing to 30 s.", "PBEsol+U single point, 2 runs (24 atoms, spin-polarised): 9 s (32 k-points) and 88 s (144 k-points) on 4 vCPUs (AMD EPYC).", "PBEsol+U single point (24 atoms, 192 k-points, spin-polarised): 18 s on 16 vCPUs (Intel Xeon).", "PBEsol+U relaxation (24 atoms, 80 k-points, spin-polarised, 5 steps): 18 s on 16 vCPUs (Intel Xeon).", "PBEsol+U single point with band energies, 2 runs (24 atoms, 144 k-points, spin-polarised): 28 s (bands at 25 k-points) and 61 s (bands at 132 k-points) on 4 vCPUs.", "PBEsol+U DFPT permittivity and Born charges with their ground state (24 atoms, 96 k-points, 96-point k-mesh for the field's response in a reduced basis, spin-polarised): 3.7 min on one H100 GPU.", "phono3py and FourPhonon, phonon Boltzmann transport with three-phonon scattering and randomly sampled four-phonon processes, after a fit of force constants to given forces (12 atoms, 686 three-phonon q-points): 4.0 min on 16 vCPUs (AMD EPYC).", "Together these used 14 vCPU-hours and 4.2 min of an H100."]}}